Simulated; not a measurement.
{"subject": "Diffusion of one Al adatom on W(110) under 1.5% of biaxial tension", "series": ["Adatoms on W(110) under 1.5% of biaxial tension, in which the adatom changes", "Al adatoms on W(110), under strain, in which the biaxial strain changes"], "substrate": "The cell has W₆₄ and one adatom, in 11.12 × 11.12 Å at 109°, and is 22.2 Å high. It was cut from the bcc crystal (a = 3.162 Å in r²SCAN+rVV10), with close-packed rows along x, and its lowest 32 atoms are held. The clean slab was relaxed in each semilocal method, also from one random shake, which found nothing lower by over 0.02 eV. No other reconstruction was tried, whatever the real face does.", "method": {"r²SCAN+rVV10": "Plane-wave PAW in the DFT code, with a cutoff of 450 eV (the middle of a smooth one), 3 × 3 k-points centred on Γ, Gaussian smearing of 0.15 eV extrapolated to zero, and a dipole correction. Sites and saddles were run without spin, unless a test of each found a lower magnetic state. Each site and saddle is converged to 0.03 eV/Å on DFT's own forces, and each saddle's DFT curvature along its path is negative or nearly zero, unless a doubt says otherwise. Forces had an SCF tolerance of 1e-6 eV an atom, which is looser than the default. Each energy had the default, and the program's search for lower electronic states.", "PBEsol": "Converged in the same way at its own lattice constant (-0.2%), with a cutoff of 420 eV. Its points began at r²SCAN+rVV10's, and it had no search of its own for other sites or paths.", "RPBE": "Converged in the same way at its own lattice constant (+1.1%), with a cutoff of 420 eV. Its points began at r²SCAN+rVV10's, and it had no search of its own for other sites or paths.", "search": "The learned potential PET-MAD-S v1.6.0, corrected to this case's 10 r²SCAN+rVV10 points, proposed the structures. From 6 unlike places it found 1 site and traced 2 paths between sites, and 2 exchanges with one surface atom, of which DFT followed the lowest if it came within about 0.6 eV of the hops. Every energy here is DFT's, but which sites a saddle joins, and the stability of each point in other directions, rest on that corrected potential. An exchange that DFT didn't follow can still end far below the adatom's lowest site.", "left_out": "The energies have no zero-point or thermal part, and no spin–orbit coupling. The cell is neutral, and the surface has no defects but those named."}, "known_errors": ["No measurement on a strained, capped, alloyed or partly covered metal was compared. Against 87 measured barriers on flat faces, mostly of metals, r²SCAN+rVV10's median error is 26% (0.08 eV), more often too high than too low, which misses our mark of 20%. Between cases that share an adatom or a substrate and differ by over 0.1 eV, it has the right order in 169 of 186 pairs, with a mean error of 47% of the mean difference. The measurements have errors too, and those of different laboratories sometimes differ severalfold. On the 67 that all three have, the median errors are 25% in r²SCAN+rVV10, 26% in PBEsol and 19% in RPBE.", "Against 26 measured adsorption energies of metal atoms, nearly all on metals, r²SCAN+rVV10's median error is 26% (0.53 eV; always guessing the measured median gives 15%), and it binds too strongly in 21. That misses our mark of 10%.", "A harder search from other starts, begun on another potential, was made for 24 random cases of this sort. It changed none of 31 barriers by over 0.03 eV, and 2 more had a value in only one of the searches. Rearranged structures are only met by chance, and it met one over 0.1 eV below the usual search's lowest in 1 of those cases. In one its lowest site was 1.6 eV (20%) higher.", "In 15 random cases on flat metals, two more layers with a finer k-mesh and more vacuum changed barriers by a mean of 0.01 eV (2% of their mean size) and at most 0.03 eV, and adsorption energies by a mean of 0.04 eV (1% or less of their mean size) and at most 0.14 eV. In 1 case the larger cell gave no barrier. In one more the two cells' lowest sites were unlike structures, 2.8 eV apart.", "In 11 random cases on flat metals, a wider cell changed barriers by a mean of 0.01 eV (3% of their mean size) and at most 0.07 eV, and adsorption energies by a mean of 0.04 eV (1% of their mean size) and at most 0.11 eV. In one more the two cells' lowest sites were unlike structures, 1.1 eV apart."], "meanings": "An adsorption energy is from the clean slab and the free atom, and is negative where the atom binds. A barrier for hopping is the highest saddle on the lowest route that was found from the adatom's lowest site to a copy of it, less that site's energy. A structure counts as rearranged, and not as a site, if an atom of the slab has left its place, or if the adatom lies over 2 Å below where it would touch the slab from above (by covalent radii).", "energies_eV": {"barrier for hopping, in the easiest direction": {"r²SCAN+rVV10": 0.61, "PBEsol": 0.567, "RPBE": 0.537}, "adsorption energy": {"r²SCAN+rVV10": -4.457, "PBEsol": -4.402, "RPBE": -3.739}}, "agreement_between_methods": ["The barrier for hopping spans 0.073 eV among these 3 methods, or 13% of their mean size.", "The adsorption energy spans 0.718 eV among these 3 methods, or 17% of their mean size.", "They agree on the sign of each energy that more than one of them gives."], "rates_per_second": {"about": "At 25, 100, 250 and 400 °C, for crossing one copy of that saddle from the site that its barrier counts from, by transition-state theory with no tunnelling or recrossing. Every method takes r²SCAN+rVV10's prefactors, which treat the adatom alone, on a held slab, as a quantum harmonic oscillator. The prefactors haven't been checked against measurements, and an error of 0.1 eV in a barrier changes a rate 49-fold at 25 °C and 5.6-fold at 400 °C.", "hopping, in the easiest direction": {"prefactor": "5.0e12, 4.9e12, 4.9e12, 4.9e12 (from vibrations of 4.0, 7.1 and 9.2 THz at the site, and 6.1 and 8.9 THz across the saddle)", "r²SCAN+rVV10": "2.4e2, 2.9e4, 6.5e6, 1.3e8", "PBEsol": "1.3e3, 1.1e5, 1.7e7, 2.8e8", "RPBE": "4.2e3, 2.8e5, 3.3e7, 4.6e8", "fastest_over_slowest": "17, 9.7, 5, 3.5"}}, "routes_in_r²SCAN+rVV10": {"barrier for hopping, in the easiest direction": "Routes of this height span the whole plane. On the corrected potential one of them has 1 move, of 2.8 Å, and advances by (0.9, -2.6) Å."}, "sites_and_saddles_in_r²SCAN+rVV10": {"lowest site": {"place": "a long bridge (the lattice's own site)", "nearest_neighbours_A": "2 W at 2.55, 2 W at 2.90", "height_over_the_clean_slab's_outermost_atom_A": 1.9, "most_displaced_atom_of_the_slab": "W, by 0.08 Å", "adatom's_Bader_charge_e": 0.79, "adatom's_Hirshfeld_moment_muB": 0.0, "change_in_the_work_function_eV": -0.19, "atoms_around_the_adatom_A": "Al 0.00 0.00 0.00; W 0.97 1.38 -1.91; W -0.97 -1.38 -1.91; W 1.83 -1.30 -1.84; W -1.83 1.30 -1.84; W 0.00 0.00 -4.03"}, "saddle of the hop": {"energy_over_the_lowest_site_eV": 0.61, "place": "a short bridge", "nearest_neighbours_A": "2 W at 2.55", "height_over_the_clean_slab's_outermost_atom_A": 2.06, "most_displaced_atom_of_the_slab": "W, by 0.11 Å", "adatom's_Bader_charge_e": 0.74, "adatom's_Hirshfeld_moment_muB": 0.0, "change_in_the_work_function_eV": -0.23, "adatom's_rough_share_of_the_motion_along_the_path": 0.97, "atoms_around_the_adatom_A": "Al 0.00 0.00 0.00; W -1.49 -0.03 -2.07; W 1.49 0.03 -2.07; W 0.45 2.59 -2.03; W -0.45 -2.59 -2.03; W -2.32 2.60 -2.04; W 2.32 -2.60 -2.04"}}, "clean_surface": {"work_function_eV": {"r²SCAN+rVV10": 4.92, "PBEsol": 4.86, "RPBE": 4.61}, "top_layer's_d_band_centre_from_the_Fermi_level_eV": {"r²SCAN+rVV10": {"W": 0.03}}}, "free_atom": {"moment_muB": {"r²SCAN+rVV10": 1.0, "PBEsol": 1.0, "RPBE": 1.0}}, "run_times": ["r²SCAN+rVV10 relaxation of a bulk metal in the DFT code (1 atoms): 9 s on 8 vCPUs (AMD EPYC).", "r²SCAN+rVV10 relaxation of a clean slab (64 atoms): 472 s on 16 vCPUs (AMD EPYC).", "search for sites and paths on the learned potential PET-MAD-S v1.6.0 (65 atoms): 149 s on 8 vCPUs (AMD EPYC).", "r²SCAN+rVV10 single points that steer the search in the DFT code (65 atoms): 180 s on 16 vCPUs (Intel Xeon 6975P-C).", "search for sites and paths on the learned potential PET-MAD-S v1.6.0, corrected to the DFT points so far, 2 runs (65 atoms): 145 to 559 s each on 8 vCPUs (AMD EPYC).", "r²SCAN+rVV10 points that settle a minimum, and its search for lower states, in the DFT code (65 atoms): 430 s on 16 vCPUs (AMD EPYC).", "r²SCAN+rVV10 points that settle a saddle, and its search for lower states, in the DFT code (65 atoms): 999 s on 16 vCPUs (Intel Xeon).", "r²SCAN+rVV10 single point of a clean slab, with the search for lower states, in the DFT code (64 atoms): 1,197 s on 16 vCPUs (AMD EPYC).", "r²SCAN+rVV10 states of a free atom in the DFT code (1 atoms): 222 s on 8 vCPUs (AMD EPYC).", "r²SCAN+rVV10 single points for the adatom's vibrations in the DFT code, 2 runs (65 atoms): 226 to 372 s each on 16 vCPUs (AMD EPYC 9755, Intel Xeon 6975P-C).", "PBEsol relaxation of a bulk metal in the DFT code (1 atoms): 8 s on 8 vCPUs (AMD EPYC).", "PBEsol relaxation of a clean slab, 2 runs (64 atoms): 21 to 381 s each on 16 vCPUs (AMD EPYC, Intel Xeon).", "PBEsol single point of a clean slab, with the search for lower states, in the DFT code (64 atoms): 325 s on 16 vCPUs (AMD EPYC).", "PBEsol states of a free atom in the DFT code (1 atoms): 65 s on 8 vCPUs (AMD EPYC).", "PBEsol points that settle a minimum, and its search for lower states, in the DFT code (65 atoms): 208 s on 16 vCPUs (AMD EPYC).", "PBEsol points that settle a saddle, and its search for lower states, in the DFT code (65 atoms): 316 s on 16 vCPUs (AMD EPYC).", "RPBE relaxation of a bulk metal in the DFT code (1 atoms): 7 s on 8 vCPUs (AMD EPYC).", "RPBE relaxation of a clean slab, 2 runs (64 atoms): 24 to 1,897 s each on 16 vCPUs (AMD EPYC, Intel Xeon).", "RPBE single point of a clean slab, with the search for lower states, in the DFT code (64 atoms): 338 s on 16 vCPUs (Intel Xeon 6975P-C).", "RPBE states of a free atom in the DFT code (1 atoms): 41 s on 8 vCPUs (AMD EPYC).", "RPBE points that settle a minimum, and its search for lower states, in the DFT code (65 atoms): 226 s on 16 vCPUs (AMD EPYC).", "RPBE points that settle a saddle, and its search for lower states, in the DFT code (65 atoms): 513 s on 16 vCPUs (Intel Xeon)."]}